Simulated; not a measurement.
{"formula": "C24H16N2", "space_group": "P-1", "property": "orbital make-up of the electronic states", "method": {"name": "r²SCAN+rVV10, with Löwdin's projections of the states", "program": "our DFT code", "known_error": "In our tests on 61 crystals, our DFT code and VASP agreed within 0.05 eV on a centre and 1 point on a share nine times in ten, but another choice of orbitals often changes a share by 10 to 60% of itself, and typically moves a centre by 0.1 eV, or by 0.3 for an early metal's d and 0.7 for a metal's p."}, "notes": ["Our DFT code projects the states on free atoms' orbitals, made orthogonal by Löwdin's method, and our own script averages over energy, so counts and shares are approximate.", "A shell's centre is the mean energy of the middle 80% of its filled states, over all its element's atoms, and its marks are the means around their 10% and 90% points. Its count includes its share of the bonds, so a formally empty shell has one too.", "What a shell has below the lowest energy that is counted, as in the 2s bands of N, O and F, is left out, so its count can be short.", "Energies are from the valence-band top, and states are counted down to −12 eV. A shell may have gaps between its marks, so its centre is a mean and needn't be a level. Weight in a distant band can pull a mark far out, and the centre too.", "The shares of the highest filled and the lowest empty state are means over any states that are degenerate with them. Those within 0.3 eV can differ, since a flatter band nearby can outweigh that state.", "The rest of the states lies in shells that aren't named, such as most elements' outer s, or in no orbital, as between the atoms."], "caution": "The crystal's structure or ground state is in some doubt; see the notes after the results.", "structure": {"cell": {"a": 6.644, "b": 7.964, "c": 9.139, "alpha": 81.33, "beta": 70.87, "gamma": 62.6}, "sites": [["C", "2i", 0.0268, 0.2184, 0.371], ["C", "2i", 0.1115, 0.9344, 0.8451], ["C", "2i", 0.1356, 0.9972, 0.0903], ["C", "2i", 0.1881, 0.7994, 0.5859], ["C", "2i", 0.2427, 0.9347, 0.9391], ["C", "2i", 0.2445, 0.8644, 0.6893], ["C", "2i", 0.2849, 0.3264, 0.7737], ["C", "2i", 0.3023, 0.6272, 0.3435], ["C", "2i", 0.3354, 0.4241, 0.8599], ["C", "2i", 0.351, 0.7262, 0.4312], ["C", "2i", 0.4399, 0.251, 0.6303], ["C", "2i", 0.4577, 0.553, 0.1998], ["H", "2i", 0.1238, 0.3078, 0.8184], ["H", "2i", 0.1443, 0.6042, 0.3891], ["H", "2i", 0.2449, 0.9888, 0.1592], ["H", "2i", 0.2129, 0.4832, 0.9718], ["H", "2i", 0.4334, 0.8819, 0.8904], ["H", "2i", 0.3958, 0.1755, 0.5662], ["H", "2i", 0.4234, 0.8517, 0.6541], ["H", "2i", 0.4177, 0.4737, 0.1361], ["N", "2i", 0.197, 0.2402, 0.3385]], "relaxed_in": "r²SCAN+rVV10", "starting_structure": "a measured one from the Crystallography Open Database"}, "values": {"filled_shells": {"C 2p": {"electrons_per_atom": 2.8, "centre_eV": -4.96, "lower_mark_eV": -9.6, "upper_mark_eV": -1.4}, "H 1s": {"electrons_per_atom": 0.7, "centre_eV": -5.98, "lower_mark_eV": -10.0, "upper_mark_eV": -3.3}, "N 2p": {"electrons_per_atom": 3.5, "centre_eV": -3.76, "lower_mark_eV": -5.2, "upper_mark_eV": -2.4}}, "shares_within_0.3_eV_of_the_valence_band_top_percent": {"C 2p": 92, "N 2p": 7, "the rest": 1}, "shares_within_0.3_eV_of_the_conduction_band_bottom_percent": {"C 2p": 86, "N 2p": 11, "the rest": 3}, "shares_of_the_highest_filled_state_percent": {"C 2p": 93, "N 2p": 6, "the rest": 1}, "shares_of_the_lowest_empty_state_percent": {"C 2p": 85, "N 2p": 12, "the rest": 3}}, "ground_state": {"method": "r²SCAN+rVV10", "program": "our DFT code", "energy_above_hull_meV_per_atom": 227, "magnetic_order": "none"}, "notes_on_the_results": {"notes": ["The remaining notes are on the crystal's structure and ground state.", "Its volume ends 8% smaller and its cell's b ends 7% shorter than in the measured structure from which it began. The calculation leaves out thermal and zero-point expansion.", "In our tests on crystals of molecules, so narrow a gap in r²SCAN+rVV10 was typically 25 to 40% narrower than HSE06's, which may itself be too narrow."]}, "run_times": {"this_property": ["Our DFT code, r²SCAN+rVV10 single point with density of states (42 atoms, 60 k-points, 560-point k-mesh for the density of states): 66 s on 16 vCPUs (AMD EPYC)."]}}